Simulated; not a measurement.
{"formula": "LiPuO4", "space_group": "P2_1/c", "property": "effective masses", "method": {"name": "r²SCAN without spin–orbit coupling or phonons, as the bare bands' conductivity masses, averaged over each edge's carriers at 300 K", "program": "Our DFT code and BoltzTraP2 26.3.1"}, "notes": ["A carrier's mass is the harmonic mean over directions.", "The distance to the next band is the least at one k-point, among the states within 0.1 eV of the edge.", "The moments are held in their order, which a real crystal may have lost at 300 K. Another order, even of nearly the same energy, can halve or double a heavy mass.", "Values are capped at 50 mₑ. A heavier mass is only rough, and the interpolation's noise can make it far too light.", "In reality an actinide's 5f bands are much changed by spin–orbit coupling and by correlation, which are left out, so the figures for any edge that is made of them are only a rough guide.", "Coordinates of k are in the reciprocal axes of the conventional cell.", "The remaining notes are on the crystal's structure and ground state.", "A partly filled 5f shell has several states in r²SCAN, and a calculation can end in one that is up to 0.1 eV per atom above the lowest, with another gap and another ranking of the magnetic orders.", "r²SCAN puts the filled 5f levels of plutonium too high and the empty ones too low, so the real gap may be much wider than r²SCAN's, as it was by 1.5 to 2 eV in our tests of three dioxides.", "With spin–orbit coupling a gap in r²SCAN is usually too narrow, so it needn't be nearer the real one than the gap without.", "r²SCAN can choose the wrong magnetic order, or give one to a crystal that really has none."], "caution": "Some of these results are doubtful; see the notes after them.", "structure": {"cell": {"a": 5.732, "b": 5.118, "c": 5.969, "beta": 117.72}, "sites": [["Li", "2a", 0, 0, 0], ["Pu", "2d", 0.5, 0, 0.5], ["O", "4e", 0.1907, 0.174, 0.3813], ["O", "4e", 0.3468, 0.6866, 0.6804]], "relaxed_in": "r²SCAN", "starting_structure": "a calculated one from the Alexandria database"}, "values": {"electron_mass_mₑ": 3.8, "electron_masses_by_direction_mₑ": {"along c": 2.1, "along b": 3.1, "normal to the bc plane": "over 50"}, "electron_density_of_states_mass_mₑ": 6.2, "effective_density_of_conduction_states_at_300_K_per_cm3": 3.8e+20, "conduction_bottom_at": "zone-boundary point k = (0.5, 0.5, −0.5)", "distance_to_the_next_conduction_band_of_its_spin_eV": 0.08, "hole_mass_mₑ": 5.5, "hole_masses_by_direction_mₑ": {"along b": 4.1, "at 9° from the normal to the ab plane": 4.6, "at 9° from a": 11}, "hole_density_of_states_mass_mₑ": 9.5, "effective_density_of_valence_states_at_300_K_per_cm3": 7.3e+20, "valence_top_at": "near k = (0.33, 0.28, −0.31)", "distance_to_the_next_valence_band_of_its_spin_eV": 0.03}, "ground_state": {"method": "r²SCAN", "program": "our DFT code", "energy_above_hull_meV_per_atom": 21, "magnetic_order": "antiferromagnetic"}, "repeats": [{"of": "a calculation of effective masses", "report": ["Carrier masses, on the structure that our DFT code relaxed, by BoltzTraP2 on VASP's bands in r²SCAN without spin–orbit coupling, whose gap is 1.77 eV. They are averaged over the carriers in all of a band edge's valleys at 300 K, with one relaxation time. Below, k is in the reciprocal axes of the conventional cell.", "Electrons, whose edge lies at the zone-boundary point k = (0.5, 0.5, −0.5): 2.13 mₑ along c, 3.09 along b and 240 normal to the bc plane, with a harmonic mean of 3.76. Their density-of-states mass, with all bands and valleys, is 6.12 mₑ. At the edge's own wavevector, the next band of its spin lies 0.13 eV higher. Among the states within 0.1 eV of the edge, that vertical distance falls to about 0.08 eV.", "Holes, whose edge lies at a point near k = (0.33, 0.28, −0.31): 7.56 mₑ at 13° from the normal to the ab plane, 8.00 along b and 18.6 at 13° from a, with a harmonic mean of 9.64. Their band comes within 0.02 eV of that edge at a point near k = (0.33, 0.28, −0.31). Their density-of-states mass, with all bands and valleys, is 12.1 mₑ. At the edge's own wavevector, the next band of its spin lies 0.10 eV lower. Among the states within 0.1 eV of the edge, that vertical distance falls to about 0.01 eV.", "A mass over 50 mₑ is only rough, and the interpolation's noise can make it far too light.", "Each run chooses its own uniform k-mesh, which here has 336 points, so part of any difference from another run may be the mesh's.", "In reality an actinide's 5f bands are much changed by spin–orbit coupling and by correlation, which are left out, so the figures for any edge that is made of them are only a rough guide."], "run_times": {"this_calculation": ["BoltzTraP2, band interpolation and Boltzmann transport (12 atoms, 16 bands, 481 irreducible k-points): 22 s on 4 vCPUs (AMD EPYC)."]}}], "notes_on_the_results": {"notes": ["Electrons, whose edge lies at the zone-boundary point k = (0.5, 0.5, −0.5): 2.15 mₑ along c, 3.13 along b and 240 normal to the bc plane, with a harmonic mean of 3.80. Their density-of-states mass, with all bands and valleys, is 6.17 mₑ. At the edge's own wavevector, the next band of its spin lies 0.14 eV higher. Among the states within 0.1 eV of the edge, that vertical distance falls to about 0.08 eV.", "The valence band comes within 0.02 eV of its top at a point near k = (0.32, 0.28, −0.3) too.", "The gap of these bands, 1.72 eV, is well under HSE06's, 3.20, so their edges may be other states than the real ones, or have other shapes.", "The remaining notes are on the crystal's structure and ground state.", "The ground state's moments on plutonium are the spins alone, without the orbital moments that spin–orbit coupling brings. The real moments on plutonium, and their order, may be quite different, or they may vanish."], "on_the_method": {"known_error": "We have no test on magnets or on bands as narrow as its electrons' and holes', whose masses depend strongly on the functional, and whose real carriers often hop as small polarons."}}, "run_times": {"this_property": ["Our DFT code, r²SCAN single point with band energies, 5 runs (12 atoms, 240 k-points, spin-polarised): from 25 s (bands at 320 k-points) to 74 s (bands at 1 k-point) on 16 vCPUs, summing to 4.7 min.", "BoltzTraP2, band interpolation and Boltzmann transport (12 atoms, 16 bands, 418 irreducible k-points): 10 s on 4 vCPUs (AMD EPYC).", "Together these used 75 vCPU-minutes."]}}